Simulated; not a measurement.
{"formula": "Si3N4", "crystal": "β-Si3N4", "space_group": "P6_3/m", "property": "how much a point defect lowers the lattice thermal conductivity", "of": {"defect": "Ga on Si's site", "site": "6h (0.1754, 0.406, 0.25)", "charge": -1, "unpaired_electrons": 0, "guest's_distance_from_that_site_in_r²SCAN_Å": 0.04, "masses_amu": {"Ga": 69.7, "Si": 28.1}, "1e20_per_cm3_as_percent_of_the_atoms": 0.1}, "series": ["Defects on Si's site in β-Si3N4, at a charge of −1, as scatterers of heat", "Ga on Si's site in β-Si3N4, at each charge, as a scatterer of heat", "Ga on Si's site in different crystals, at a charge of −1, as a scatterer of heat"], "method": {"programs": "VASP 6.6.1 for the forces, phono3py 4.13 for three-phonon scattering and the Boltzmann equation, FourPhonon 1.3 for four-phonon scattering, and our own scripts for the sum over the three lowest branches, isotope scattering (by Tamura's formula), relaxations, force constants and T-matrix", "steps": ["The defect's spin and starting structure were taken from a separate search of ours in VASP, among several structures. By that search's energies in r²SCAN, set against HSE06's band edges, this is its stable charge for Fermi levels from 0.9 to 5.77 eV above the valence-band top, in a gap of 5.77 eV.", "It was relaxed in r²SCAN in supercells of 84 and 210 sites, and from r²SCAN's structure in HSE06 and in PBEsol in 84, each at that method's own lattice constants, in a uniform background charge. Its distances and stretching constants are given for the large supercell in r²SCAN, and for the small one in the other two.", "In each of those, force constants were calculated for the guest and its first neighbours, and for any far-moved or spin-bearing atoms and their neighbours, by moves of ±0.02 Å, with symmetry used for equivalent atoms. In r²SCAN's small supercell that was done for the nearest 17 atoms, out to about the second neighbours, and every method takes the outer ones' part from there. HSE06 and PBEsol take the change from the small supercell to the large one from r²SCAN. Further out, to about 9 Å, the change in the force constants comes from the defect's strain and the pure crystal's third-order constants.", "Each phonon's rate of scattering is the T-matrix's, which holds to all orders for one defect in an endless crystal (after Mingo and others, 2010). It's averaged over the defect's orientations, multiplied by the concentration, and added to the phonon's other rates. A rate that is given for a frequency is a weighted mean over the phonons within about 12% of it, each scaled to it as the fourth power (or within about 20% and as the square, for the pure crystal's). So near a sharp resonance it can be far from the rate at that very frequency. Mass and bonds interfere, so their separate parts don't add up to the whole. A resonance here is a frequency at which one scattering channel's phase shift rises through an odd multiple of π/2, where that channel scatters as strongly as it can. It may be sharp or very broad, and is counted only if the shift goes on by at least 0.1π before it falls back. The shifts are found with the crystal's spectrum smoothed over about 0.2% of its highest frequency, so a resonance that needs a sharper feature of that spectrum, such as a flat band's edge, isn't counted. In 200 tests on coarser grids of frequencies and wavevectors, 96% gave the same result within 3%. In the others the lowest resonance moved by up to 60%, or was found on only one grid.", "The pure crystal was relaxed in each method, at 0 K and with no thermal expansion. HSE06's was relaxed in r²SCAN with the hybrid's change in the forces and stress added, as found in a supercell of 84 atoms.", "Its harmonic force constants come from moving each atom by ±0.02 Å, in r²SCAN in a supercell of 210 atoms. HSE06's and PBEsol's are those, plus the method's own difference from r²SCAN in 84 atoms. Each supercell has one k-point, away from Γ, and a cutoff of 420 eV. The dipoles' long-range part has VASP's Born charges in PBEsol, and the electronic permittivity in r²SCAN from our DFT code. It's multiplied by 1.01 in HSE06 and 0.93 in PBEsol, as fitted to their distant force constants.", "Its third- and fourth-order constants were fitted to the forces in small, randomly shaken supercells, in r²SCAN and in PBEsol. HSE06 has no fit of its own. It takes r²SCAN's, with the third order multiplied by 1.01, the ratio of the two methods' cubic forces in one shaken supercell.", "The conductivity is the lattice's alone, with three-phonon, four-phonon and natural isotope scattering, and is a mean over directions unless one is named. Relaxation times were summed over a mesh of 1,701 wavevectors, except in the three lowest branches, which our own script summed over 6,000 distinct ones that crowd towards Γ. There the three- and four-phonon rates are interpolated, with the three-phonon ones near Γ calculated on meshes two and four times as fine. For longer waves than were calculated, both are taken to fall as the square of the frequency. What the full solution of the Boltzmann equation adds to the relaxation times' result was taken from a mesh of 275 wavevectors, and the tunnelling between branches was added."], "known_error": "This method missed our pass mark against measurements at 300 K. For 11 impurities that give few free carriers, r²SCAN's added thermal resistivity is typically off by a factor of 1.6, either way, where the mark was 1.5. The worst three are off by 2.5 to 3, and the conductivity itself typically by 22%. Of 21 pairs of their samples that differ clearly, 15 are in the right order. A twelfth impurity gave no result. It's much worse for dopants that give free carriers. For five in Si, 3C-SiC and GaN, the measured added resistivity is typically four times r²SCAN's, and can be far more, probably because the carriers' own scattering is left out. So these values aren't those of a crystal with that many free carriers. The change in the force constants is cut off beyond the nearest atoms, in every method alike. Against r²SCAN's own forces for a frozen sound wave, on ten dopants, that put the bonds' part of the scattering off by about 10% in the middle of the acoustic band, and by a typical factor of 1.5 (2.7 at worst) at the lowest frequencies tested, either way. Against published calculations of 12 defects, r²SCAN's added resistivity is within 40% for nine. For three shallow dopants it's about two to four times smaller than theirs, which we haven't explained."}, "results": {"r²SCAN": {"mean_conductivity_at_300_K_without_free_carriers_W_per_m_K": {"pure": 208, "1e17 per cm³": 208, "1e18 per cm³": 203, "1e19 per cm³": 173, "1e20 per cm³": 97.2, "1e21 per cm³": 42.7}, "defects_per_cm3_that_lower_it_by": {"a tenth": 5.1e+18, "half": 8.2e+19}, "with_1e20_defects_per_cm3": {"fall_at_300_K_percent": 53, "added_thermal_resistivity_at_300_K_m_K_per_kW": 5.5, "conductivity_at_300_K_with_part_of_the_scattering_W_per_m_K": {"the change of mass alone": 130, "the change of the bonds alone": 146}, "other_conductivities_W_per_m_K": {"across c, at 300 K": {"pure": 143, "with_defects": 76.2}, "along c, at 300 K": {"pure": 337, "with_defects": 139}, "at 200 K": {"pure": 395, "with_defects": 146}, "at 400 K": {"pure": 137, "with_defects": 74.8}, "at 600 K": {"pure": 80.8, "with_defects": 52.5}, "with boundaries that limit free paths to 20 nm, at 300 K": {"pure": 25.1, "with_defects": 17.8}, "with boundaries that limit free paths to 100 nm, at 300 K": {"pure": 66.8, "with_defects": 33.8}, "with boundaries that limit free paths to 1000 nm, at 300 K": {"pure": 143, "with_defects": 57.8}}, "below_which_half_of_the_heat_is_carried_by_relaxation_times_at_300_K": {"frequency_THz": {"pure": 5.0}, "free_path_nm": {"pure": 260}}, "mean_scattering_rates_of_phonons_at_300_K_per_ns": {"2 THz": {"by_the_defects": 0.68, "by_their_mass_alone": 0.32, "by_their_bonds_alone": 0.18, "in_the_pure_crystal": 5.8}, "3 THz": {"by_the_defects": 10, "by_their_mass_alone": 2.5, "by_their_bonds_alone": 2.5, "in_the_pure_crystal": 13}, "4 THz": {"by_the_defects": 36, "by_their_mass_alone": 7.7, "by_their_bonds_alone": 4.0, "in_the_pure_crystal": 17}, "6 THz": {"by_the_defects": 200, "by_their_mass_alone": 75, "by_their_bonds_alone": 30, "in_the_pure_crystal": 37}, "8 THz": {"by_the_defects": 130, "by_their_mass_alone": 72, "by_their_bonds_alone": 90, "in_the_pure_crystal": 52}, "12 THz": {"by_the_defects": 110, "by_their_mass_alone": 48, "by_their_bonds_alone": 86, "in_the_pure_crystal": 86}}}, "lowest_resonance": {"frequency_THz": 5.2}, "the_guest's_neighbours": [{"to": "4 N", "distance_Å": 1.88, "stretching_constant_eV_per_Å2": 12.5}], "Si's_neighbours_in_the_pure_crystal": [{"to": "4 N", "distance_Å": 1.73, "stretching_constant_eV_per_Å2": 15.8}], "principal_stiffnesses_against_moving_that_atom_alone_eV_per_Å2": {"Ga": [21.9, 24.2, 27.6], "Si in the pure crystal": [33.6, 36.5, 38.8]}}, "HSE06": {"mean_conductivity_at_300_K_without_free_carriers_W_per_m_K": {"pure": 207, "1e17 per cm³": 207, "1e18 per cm³": 202, "1e19 per cm³": 173, "1e20 per cm³": 97.1, "1e21 per cm³": 42.7}, "defects_per_cm3_that_lower_it_by": {"a tenth": 5.1e+18, "half": 8.2e+19}, "with_1e20_defects_per_cm3": {"fall_at_300_K_percent": 53, "added_thermal_resistivity_at_300_K_m_K_per_kW": 5.5, "conductivity_at_300_K_with_part_of_the_scattering_W_per_m_K": {"the change of mass alone": 130, "the change of the bonds alone": 147}, "other_conductivities_W_per_m_K": {"across c, at 300 K": {"pure": 143, "with_defects": 76.2}, "along c, at 300 K": {"pure": 336, "with_defects": 139}, "at 200 K": {"pure": 391, "with_defects": 145}, "at 400 K": {"pure": 137, "with_defects": 75.0}, "at 600 K": {"pure": 81.0, "with_defects": 52.8}, "with boundaries that limit free paths to 20 nm, at 300 K": {"pure": 25.3, "with_defects": 18.0}, "with boundaries that limit free paths to 100 nm, at 300 K": {"pure": 67.2, "with_defects": 34.1}, "with boundaries that limit free paths to 1000 nm, at 300 K": {"pure": 143, "with_defects": 58.2}}, "below_which_half_of_the_heat_is_carried_by_relaxation_times_at_300_K": {"frequency_THz": {"pure": 5.0}, "free_path_nm": {"pure": 260}}, "mean_scattering_rates_of_phonons_at_300_K_per_ns": {"2 THz": {"by_the_defects": 0.66, "by_their_mass_alone": 0.32, "by_their_bonds_alone": 0.17, "in_the_pure_crystal": 6.0}, "3 THz": {"by_the_defects": 9.9, "by_their_mass_alone": 2.5, "by_their_bonds_alone": 2.3, "in_the_pure_crystal": 13}, "4 THz": {"by_the_defects": 35, "by_their_mass_alone": 7.7, "by_their_bonds_alone": 3.8, "in_the_pure_crystal": 17}, "6 THz": {"by_the_defects": 190, "by_their_mass_alone": 74, "by_their_bonds_alone": 28, "in_the_pure_crystal": 37}, "8 THz": {"by_the_defects": 130, "by_their_mass_alone": 71, "by_their_bonds_alone": 87, "in_the_pure_crystal": 53}, "12 THz": {"by_the_defects": 110, "by_their_mass_alone": 48, "by_their_bonds_alone": 85, "in_the_pure_crystal": 86}}}, "lowest_resonance": {"frequency_THz": 5.2}, "the_guest's_neighbours": [{"to": "4 N", "distance_Å": 1.87, "stretching_constant_eV_per_Å2": 12.3}], "Si's_neighbours_in_the_pure_crystal": [{"to": "4 N", "distance_Å": 1.73, "stretching_constant_eV_per_Å2": 16.1}], "principal_stiffnesses_against_moving_that_atom_alone_eV_per_Å2": {"Ga": [21.6, 24.0, 27.5], "Si in the pure crystal": [33.9, 37.0, 39.3]}}, "PBEsol": {"mean_conductivity_at_300_K_without_free_carriers_W_per_m_K": {"pure": 165, "1e17 per cm³": 164, "1e18 per cm³": 161, "1e19 per cm³": 140, "1e20 per cm³": 80.6, "1e21 per cm³": 35.1}, "defects_per_cm3_that_lower_it_by": {"a tenth": 5.9e+18, "half": 9.4e+19}, "with_1e20_defects_per_cm3": {"fall_at_300_K_percent": 51, "added_thermal_resistivity_at_300_K_m_K_per_kW": 6.3, "conductivity_at_300_K_with_part_of_the_scattering_W_per_m_K": {"the change of mass alone": 108, "the change of the bonds alone": 119}, "other_conductivities_W_per_m_K": {"across c, at 300 K": {"pure": 113, "with_defects": 62.7}, "along c, at 300 K": {"pure": 267, "with_defects": 116}, "at 200 K": {"pure": 306, "with_defects": 118}, "at 400 K": {"pure": 110, "with_defects": 62.6}, "at 600 K": {"pure": 65.5, "with_defects": 44.0}, "with boundaries that limit free paths to 20 nm, at 300 K": {"pure": 23.3, "with_defects": 16.8}, "with boundaries that limit free paths to 100 nm, at 300 K": {"pure": 59.0, "with_defects": 31.1}, "with boundaries that limit free paths to 1000 nm, at 300 K": {"pure": 118, "with_defects": 51.6}}, "below_which_half_of_the_heat_is_carried_by_relaxation_times_at_300_K": {"frequency_THz": {"pure": 4.9}, "free_path_nm": {"pure": 210}}, "mean_scattering_rates_of_phonons_at_300_K_per_ns": {"2 THz": {"by_the_defects": 0.93, "by_their_mass_alone": 0.39, "by_their_bonds_alone": 0.26, "in_the_pure_crystal": 7.8}, "3 THz": {"by_the_defects": 12, "by_their_mass_alone": 2.9, "by_their_bonds_alone": 2.8, "in_the_pure_crystal": 17}, "4 THz": {"by_the_defects": 45, "by_their_mass_alone": 8.7, "by_their_bonds_alone": 4.3, "in_the_pure_crystal": 21}, "6 THz": {"by_the_defects": 170, "by_their_mass_alone": 77, "by_their_bonds_alone": 36, "in_the_pure_crystal": 45}, "8 THz": {"by_the_defects": 130, "by_their_mass_alone": 60, "by_their_bonds_alone": 81, "in_the_pure_crystal": 66}, "12 THz": {"by_the_defects": 98, "by_their_mass_alone": 46, "by_their_bonds_alone": 67, "in_the_pure_crystal": 110}}}, "lowest_resonance": {"frequency_THz": 5.0}, "the_guest's_neighbours": [{"to": "3 N", "distance_Å": 1.87, "stretching_constant_eV_per_Å2": 12.2}, {"to": "1 N", "distance_Å": 1.88, "stretching_constant_eV_per_Å2": 11.4}], "Si's_neighbours_in_the_pure_crystal": [{"to": "4 N", "distance_Å": 1.74, "stretching_constant_eV_per_Å2": 15.6}], "principal_stiffnesses_against_moving_that_atom_alone_eV_per_Å2": {"Ga": [20.3, 23.1, 26.2], "Si in the pure crystal": [31.8, 35.1, 37.2]}}}, "agreement": "At 300 K, 1e20 of these defects per cm³ lower the mean conductivity by 53% in r²SCAN, 53% in HSE06 and 51% in PBEsol. So the methods agree closely on the added resistivity, whose largest value is 1.16 times the smallest. Beside that of the Si that it replaces, the guest's mean stiffness is 32% lower in r²SCAN, 34% lower in HSE06 and 33% lower in PBEsol. In every method the changes of mass and of the bonds scatter about equally. The lowest resonance is at 5.2 THz in r²SCAN, 5.2 THz in HSE06 and 5.0 THz in PBEsol.", "structure": {"host": {"cell_in_Å": {"r²SCAN": {"a": 7.605, "c": 2.906}, "HSE06": {"a": 7.598, "c": 2.902}, "PBEsol": {"a": 7.626, "c": 2.911}}, "sites_in_r²SCAN": [["Si", "6h", 0.1754, 0.406, 0.25], ["N", "2c", 0.3333, 0.6667, 0.25], ["N", "6h", 0.3303, 0.299, 0.25]], "starting_structure": "a measured one from the Crystallography Open Database"}, "the_guest's_place_in_r²SCAN_as_fractions_of_the_cell": [0.171, 0.407, 0.25], "nearby_atoms_in_r²SCAN_in_Å_from_the_guest_with_x_along_a_and_y_in_the_plane_of_a_and_b": [["Ga", 0.0, 0.0, 0.0], ["N", 0.26, 1.85, 0.0], ["N", -0.85, -0.54, 1.58], ["N", -0.85, -0.54, -1.58], ["N", 1.72, -0.75, 0.0], ["Si", 0.03, -0.02, -2.92], ["Si", 0.03, -0.02, 2.92], ["Si", -1.14, 2.78, 0.0], ["Si", 1.84, 2.42, 0.0], ["Si", -2.2, -1.53, 1.48], ["Si", -2.2, -1.53, -1.48], ["N", -2.53, 1.73, 0.0], ["Si", 2.48, -1.17, 1.45], ["Si", 2.48, -1.17, -1.45], ["N", -2.17, -2.47, 0.0]]}, "notes": {"on all the methods": ["These values are for this defect alone, spread at random, with no clusters or precipitates. The higher concentrations may be far more than the crystal can dissolve.", "A charged defect comes with free carriers or with other defects that balance its charge, and their own scattering is left out, as is any heat that carriers conduct. For a shallow dopant, the free carriers can scatter more than the dopant does.", "The charge's pull on the ions is included only within the supercell. In 16 tests in r²SCAN, carrying it on to 11 Å by Coulomb's law typically raised the added resistivity by about 10% (from −4 to +21%), so it's probably a little low here, unless other charges screen that pull. The rates at the lowest frequencies typically rose by half, and at most nearly threefold, while some others fell. In 56 more tests it moved the lowest resonance by over 10% in about a tenth, and at most by a factor of two.", "In r²SCAN the defect has less symmetry in the small supercell than in the large one. So where HSE06 and PBEsol split neighbours or stiffnesses that are alike in r²SCAN, that's probably their small supercell's doing.", "Spin–orbit coupling is left out.", "In r²SCAN, the added resistivity at 1e20 per cm³ changes by 1.1% without the finest mesh of wavevectors, by relaxation times, and by 1.1% if the second neighbours' own force constants come from the strain alone.", "Our conductivity of pure β-Si3N4 is about twice the measured one in r²SCAN and HSE06, and 1.5 times in PBEsol. Li and others (1999) found 69 W/(m K) across c and 180 along it, in single grains of a ceramic, and Tatsumi, Togo and Tanaka (arXiv:1612.08480), who quote that, calculated nearly the same. We haven't explained the gap, though fresh force constants in PBEsol gave our own value again within 5%. So our conductivities, and the shares by which defects lower them, may be much too high.", "The pure crystal's own force constants and scattering rates were calculated once beforehand, in 600 core-hours, which the runs below leave out.", "VASP prints its BRMIX warning once in a charged cell's first, rough run, since that starts from neutral atoms' density. That one is harmless."]}, "run_times": ["r²SCAN relaxation in VASP (84 atoms): 365 s on 16 vCPUs (AMD EPYC).", "r²SCAN force constants in VASP, 3 runs (84 atoms): 801 to 2,121 s each on 16 vCPUs (AMD EPYC, Intel Xeon).", "the change in the force constants, and the supercell's stability, 4 runs: 2 s each on 4 vCPUs (AMD EPYC, Intel Xeon).", "r²SCAN relaxation in VASP (210 atoms): 1,725 s on 32 vCPUs (AMD EPYC).", "r²SCAN force constants in VASP, 4 runs (210 atoms): 1,104 to 3,254 s each on 32 vCPUs (AMD EPYC).", "the T-matrix, and the Boltzmann equation in phono3py, 3 runs: 214 to 252 s each on 16 vCPUs (AMD EPYC).", "the scattering's phase shifts, for any resonances, 3 runs: 61 to 69 s each on 16 vCPUs (AMD EPYC, Intel Xeon).", "HSE06 relaxation in VASP (84 atoms): 384 s on 16 vCPUs (AMD EPYC).", "HSE06 force constants in VASP, 3 runs (84 atoms): 1,220 to 2,129 s each on 16 vCPUs (AMD EPYC, Intel Xeon).", "PBEsol relaxation in VASP (84 atoms): 114 s on 16 vCPUs (AMD EPYC).", "PBEsol force constants in VASP (84 atoms): 690 s on 16 vCPUs (Intel Xeon)."]}